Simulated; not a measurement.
{"formula": "ZrIr", "space_group": "Pm-3m", "property": "relaxed structure and ground state", "method": {"name": "HSEsol", "program": "dft", "in_general": "The crystal is relaxed with density functional theory in a plane-wave PAW code, using HSEsol, a hybrid of PBEsol with a quarter of exact exchange at short range, with spin. DFT starts from a learned potential's guess (PET-MAD or PET-OMat) where that lies near the starting structure, and from the starting structure too where the guess goes far. A few collinear magnetic orders are tried wherever a moment survives, and the relaxation keeps the starting symmetry unless such an order lowers it. All this is at 0 K, for perfectly ordered crystals, without zero-point energy, spin–orbit coupling, a Hubbard U or long-range dispersion forces. Here r²SCAN relaxes each crystal first and searches its magnetic orders. HSEsol then relaxes it again on a coarser k-mesh, and its energy is corrected to the usual mesh by the change that r²SCAN shows between the two. In HSE06, where we tested it, that leaves an error of about 2 meV per atom in an insulator, and up to 20 in a metal. Where both functionals give a crystal no moments and a gap of over 0.15 eV, and r²SCAN shows that the coarser mesh displaces its structure, that is corrected in the same way.", "caveats": ["In a magnetic alloy or element, HSEsol has several states of the d orbitals, and one of lower symmetry may lie below this one. In our tests in HSE06 one did in four of eight such metals, by 0.04 to 0.21 eV per atom.", "HSEsol keeps HSE06's screening length, which HSE06's authors chose partly by its agreement with 13 solids' measured band gaps."]}, "notes": ["In a magnetic alloy or element, HSEsol has several states of the d orbitals, and one of lower symmetry may lie below this one. In our tests in HSE06 one did in four of eight such metals, by 0.04 to 0.21 eV per atom.", "HSEsol began from r²SCAN's result, and ran on a coarser k-mesh. Its energy is corrected to the usual mesh by the change that r²SCAN shows between the two, which in a metal leaves it uncertain by 5 to 20 meV per atom."], "values": {"volume_Å3_per_atom": 17.38, "density_g_per_cm3": 13.54, "formation_energy_eV_per_atom": -0.869, "band_gap_eV": 0.0, "magnetic_order": "ferromagnetic", "net_spin_moment_μB_per_formula_unit": 0.39, "largest_atomic_spin_moment_μB": 0.33}, "structure": {"cell": {"a": 3.264}, "sites": [["Zr", "1a", 0, 0, 0], ["Ir", "1b", 0.5, 0.5, 0.5]], "relaxed_in": "HSEsol", "starting_structure": "a calculated one from the Materials Project", "before_relaxation": {"space_group": "Pm-3m", "cell": {"a": 3.317}, "sites": [["Zr", "1a", 0, 0, 0], ["Ir", "1b", 0.5, 0.5, 0.5]]}}, "notes_on_the_results": {"notes": ["Relaxed ZrIr: space group Pm-3m, 2 atoms in the primitive cell, 17.38 Å³ per atom, 13.54 g/cm³", "Neighbours: Zr has 8 Ir at 2.83 Å and 6 Zr at 3.26 Å. Ir has 8 Zr at 2.83 Å and 6 Ir at 3.26 Å.", "Formation energy: −0.869 eV per atom, from ω-Zr (space group P6/mmm; HSEsol puts this form 12 meV per atom lower than hcp Zr) and fcc Ir (space group Fm-3m).", "Magnetism: ferromagnetic, with a net moment of 0.39 μB per formula unit (μ₀M = 0.131 T). The moments within atomic spheres, whose radii are about 0.4 of each atom's shortest bond and so grow with it, are Zr 0.04, Ir 0.33 μB. r²SCAN gives smaller moments or none. These came from a start with parallel high spins in HSEsol, which ended 5 meV per atom below its run from r²SCAN's state, before any atom moved. Opposed spins of that size weren't tried, so they may lie lower.", "r²SCAN had relaxed the crystal to 17.86 Å³ per atom.", "Band gap (HSEsol): none, so it is a metal."]}, "run_times": {"this_calculation": ["The learned potential PET-MAD, first guess at the structure, which DFT may not use (2 atoms): 11 s on 4 vCPUs (Intel Xeon).", "r²SCAN single point, 19 runs: from 3 s (2 atoms, 1,372 k-points, spin-polarised) to 13 s (4 atoms, 1,024 k-points, spin-polarised, light settings) on 4 vCPUs (AMD EPYC), summing to 2.1 min.", "r²SCAN relaxation, 6 runs (2 atoms): from 5 s (2,916 k-points, 5 steps) to 27 s (5,488 k-points, spin-polarised, 5 steps) on 4 vCPUs (AMD EPYC), summing to 94 s.", "HSEsol single point, 3 runs (2 atoms, 1,372 k-points): from 18 s to 94 s (spin-polarised) on 16 vCPUs (AMD EPYC), summing to 2.7 min.", "HSEsol relaxation, 2 runs (2 atoms, 1,372 k-points, 5 steps): 2.0 min and 4.2 min (spin-polarised) on 16 vCPUs (AMD EPYC).", "Together these used 2.6 vCPU-hours."]}}